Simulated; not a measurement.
{"formula": "ZrTi3Zn", "space_group": "Cmcm", "property": "electric field gradients and quadrupole couplings", "method": {"name": "r²SCAN", "program": "dft", "known_error": "In our tests on 74 crystals, none a known magnet or with a U, 83 quadrupole couplings lay typically 10% from the measured ones, but small ones can be far off, and in four salts with nearly degenerate d orbitals Fe's Mössbauer splittings were mostly 1.6 to 3 times too large."}, "notes": ["The gradients are for atoms at rest. Vzz is the tensor's principal value of largest size. A coupling is the size of eQVzz/h, for the isotope's tabulated quadrupole moment Q (Stone, IAEA, INDC(NDS)-0833, 2021). A site's number counts its element's sites in the structure's order.", "The gradients are those of the magnetic state, whose order, uneven filling of the orbitals or slight distortion can give a site a gradient or an asymmetry that the structure's symmetry forbids. Where it makes a site's atoms differ, the largest is given. An NQR line leaves out the hyperfine field of that order, which would split it."], "caution": "Some of these results are doubtful; see the notes after them.", "values": {"sites": {"Zr": {"Vzz_1e21_V_per_m2": 0.97, "asymmetry": 0.07, "isotope": "91Zr", "quadrupole_coupling_size_MHz": 4.14, "highest_NQR_line_MHz": 1.24}, "Ti1": {"Vzz_1e21_V_per_m2": 2.49, "asymmetry": 0.03, "isotope": "49Ti", "quadrupole_coupling_size_MHz": 14.9, "highest_NQR_line_MHz": 3.18}, "Ti2": {"Vzz_1e21_V_per_m2": 2.02, "asymmetry": 0.49, "isotope": "49Ti", "quadrupole_coupling_size_MHz": 12.1, "highest_NQR_line_MHz": 2.53}, "Zn": {"Vzz_1e21_V_per_m2": 1.41, "asymmetry": 0.28, "Vzz_axis": "along a", "isotope": "67Zn", "quadrupole_coupling_size_MHz": 4.16, "highest_NQR_line_MHz": 1.23}}}, "structure": {"cell": {"a": 4.57, "b": 13.763, "c": 5.686}, "sites": [["Zr", "4c", 0, 0.2002, 0.25], ["Ti", "4c", 0, 0.9903, 0.25], ["Ti", "8f", 0, 0.4039, 0.5134], ["Zn", "4c", 0, 0.802, 0.25]], "relaxed_in": "r²SCAN", "starting_structure": "a calculated one from the Alexandria database"}, "ground_state": {"method": "r²SCAN", "program": "dft", "energy_above_hull_meV_per_atom": 48, "magnetic_order": "ferrimagnetic"}, "notes_on_the_results": {"notes": ["At Zr, Ti1 and Ti2, a coarser mesh of k-points may change the gradient by up to a quarter, or by 0.04 × 10²¹ V/m² where it is small.", "The remaining notes are on the crystal's structure and ground state.", "DFT often gives a metal weak moments that the real one lacks, so this one's may not be real."]}, "run_times": {"this_property": ["r²SCAN single point with electric field gradients, 2 runs (10 atoms, spin-polarised): 51 s (1,050 k-points) and 1.7 min (2,160 k-points) on 16 vCPUs (AMD EPYC)."]}}